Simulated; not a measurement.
{"material": "amorphous Al₀.₇B₀.₃O₁.₅ on 4H-SiC", "family": "amorphous insulators on GaN and silicon carbide", "design": {"channel": "4H-SiC", "host": "Al", "guest": "B", "share": 0.3, "nitrogen": 0}, "what": "one periodic stack of amorphous Al₀.₇B₀.₃O₁.₅ and 4H-SiC(0001), with two interfaces", "formula": "Al32B14C120H24O81Si120", "method": "Quenched from the melt with the learned potential PET-MAD, and partly relaxed in r²SCAN with the channel's inner planes held. The barriers use this stack's line-up, HSE06 edges for the channel, and dielectric-dependent PBE0 edges for the vibrating glass. The channel is two mirrored halves, whose backs are capped with hydrogen and face each other across a gap.", "check_against_measurements": {"summary": "Barriers for holes were compared with 18 photoemission values from three groups, mostly of simple oxides on GaN. A change of insulator within one group's values was 0.63 eV off, against 1.03 eV for predicting no change, but among the metal oxides alone it was hardly better than predicting no change. Barriers for electrons failed the same check (1.6 eV off, no better than no change), and oxynitrides, the interface's own dipole and the other properties are unchecked.", "properties": {"barrier for holes": {"bar": "missed, with an error in a change of 0.63 eV, where 0.5 was allowed and predicting no change gives 1.03", "least_change_taken_as_resolved": "0.65 eV"}}, "failed": {"barrier for electrons": "an error in a change of 1.63 eV, against a bar of 0.50 and 1.60 for predicting no change"}}, "known_limit": "Against 12 measured cases on GaN and SiC, ten of this method's conduction edges were within about 0.8 eV, as often high as low. MgO's was about 3 eV too low, and that of an oxide of Al and Ti 1.5 eV too high. So a change in the barrier for electrons between insulators was no better than predicting none.", "caveats": ["By our own rule, a cell is partly crystallised if its cations' strongest Bragg peak is over half a perfect crystal's. Glassy ones have 0.15 to 0.4 of it, and some lie between.", "The hybrid's gaps of these glasses can miss those of real films by about 2 eV either way. Silica's is 9.9 eV against a measured 8.9 (Afanas'ev and Stesmans, 2000), and MgO's barriers on GaN are 2.3 eV for holes and 0.1 for electrons, against a measured 1.2 and 2.8 (Supardan and colleagues, 2019)."], "against_photoemission": "This very pair wasn't compared. In the check's Al₂O₃ on 4H-SiC, the insulator's conduction edge over the channel's valence edge is 0.82 eV below one group's measured value, and the barrier for holes is 0.71 eV above one group's measured value. This design may miss by another amount.", "quench_ps": 13.8, "partly_crystallised": false, "strongest_bragg_peak_of_the_cations": 0.247, "barriers_ev": {"electrons": 2.137, "holes": 2.887}, "r2scan_gap_at_one_k_point_ev": 2.274, "largest_force_left_ev_angstrom": 0.103, "structure_from_learned_potential": {"lattice_angstrom": [[9.228, 5.328, 0.0], [-9.228, 5.328, 0.0], [0.0, 0.0, 46.239]], "sites_fractional": [["Si", 0.9984, 0.499, 0.592], ["Si", 0.1671, 0.8359, 0.5844], ["Si", 0.0012, 0.0053, 0.5937], ["Si", 0.1648, 0.3454, 0.5942], ["Si", 0.3472, 0.6775, 0.5956], ["Si", 0.3308, 0.1714, 0.593], ["Si", 0.5021, 0.502, 0.5929], ["Si", 0.6691, 0.8379, 0.5934], ["Si", 0.5002, 0.0023, 0.5917], ["Si", 0.6618, 0.3342, 0.5931], ["Si", 0.8366, 0.6706, 0.5928], ["Si", 0.8286, 0.1698, 0.594], ["C", 0.1706, 0.6687, 0.5804], ["C", 0.3326, 0.004, 0.5786], ["C", 0.1656, 0.1748, 0.5803], ["C", 0.3354, 0.506, 0.5803], ["C", 0.5028, 0.8383, 0.5785], ["C", 0.4983, 0.3339, 0.5787], ["C", 0.6694, 0.6695, 0.5793], ["C", 0.8356, 0.005, 0.5801], ["C", 0.665, 0.1707, 0.5785], ["C", 0.8319, 0.5006, 0.5799], ["C", 0.0009, 0.8383, 0.5783], ["C", 0.9972, 0.334, 0.5788], ["Si", 0.1681, 0.6663, 0.538], ["Si", 0.3339, 0.0014, 0.5373], ["Si", 0.1662, 0.1692, 0.5389], ["Si", 0.3339, 0.5013, 0.539], ["Si", 0.5008, 0.8336, 0.5383], ["Si", 0.4997, 0.3334, 0.5382], ["Si", 0.6668, 0.667, 0.5386], ["Si", 0.8337, 0.0013, 0.5389], ["Si", 0.6669, 0.1676, 0.5382], ["Si", 0.832, 0.499, 0.5385], ["Si", 0.9992, 0.8343, 0.5373], ["Si", 0.999, 0.3324, 0.5383], ["C", 0.1667, 0.5, 0.5247], ["C", 0.3333, 0.8333, 0.5247], ["C", 0.1667, 1.0, 0.5247], ["C", 0.3333, 0.3333, 0.5247], ["C", 0.5, 0.6667, 0.5247], ["C", 0.5, 0.1667, 0.5247], ["C", 0.6667, 0.5, 0.5247], ["C", 0.8333, 0.8333, 0.5247], ["C", 0.6667, 1.0, 0.5247], ["C", 0.8333, 0.3333, 0.5247], ["C", 0.0, 0.6667, 0.5247], ["C", 0.0, 0.1667, 0.5247], ["Si", 0.1667, 0.5, 0.4838], ["Si", 0.3333, 0.8333, 0.4838], ["Si", 0.1667, 1.0, 0.4838], ["Si", 0.3333, 0.3333, 0.4838], ["Si", 0.5, 0.6667, 0.4838], ["Si", 0.5, 0.1667, 0.4838], ["Si", 0.6667, 0.5, 0.4838], ["Si", 0.8333, 0.8333, 0.4838], ["Si", 0.6667, 1.0, 0.4838], ["Si", 0.8333, 0.3333, 0.4838], ["Si", 0.0, 0.6667, 0.4838], ["Si", 0.0, 0.1667, 0.4838], ["C", 0.1667, 0.6667, 0.4701], ["C", 0.3333, 0.0, 0.4701], ["C", 0.1667, 0.1667, 0.4701], ["C", 0.3333, 0.5, 0.4701], ["C", 0.5, 0.8333, 0.4701], ["C", 0.5, 0.3333, 0.4701], ["C", 0.6667, 0.6667, 0.4701], ["C", 0.8333, 0.0, 0.4701], ["C", 0.6667, 0.1667, 0.4701], ["C", 0.8333, 0.5, 0.4701], ["C", 0.0, 0.8333, 0.4701], ["C", 0.0, 0.3333, 0.4701], ["Si", 0.1667, 0.6667, 0.4293], ["Si", 0.3333, 0.0, 0.4293], ["Si", 0.1667, 0.1667, 0.4293], ["Si", 0.3333, 0.5, 0.4293], ["Si", 0.5, 0.8333, 0.4293], ["Si", 0.5, 0.3333, 0.4293], ["Si", 0.6667, 0.6667, 0.4293], ["Si", 0.8333, 0.0, 0.4293], ["Si", 0.6667, 0.1667, 0.4293], ["Si", 0.8333, 0.5, 0.4293], ["Si", 0.0, 0.8333, 0.4293], ["Si", 0.0, 0.3333, 0.4293], ["C", 1.0, 0.5, 0.4158], ["C", 0.1667, 0.8333, 0.4158], ["C", 0.0, 0.0, 0.4158], ["C", 0.1667, 0.3333, 0.4158], ["C", 0.3333, 0.6667, 0.4158], ["C", 0.3333, 0.1667, 0.4158], ["C", 0.5, 0.5, 0.4158], ["C", 0.6667, 0.8333, 0.4158], ["C", 0.5, 1.0, 0.4158], ["C", 0.6667, 0.3333, 0.4158], ["C", 0.8333, 0.6667, 0.4158], ["C", 0.8333, 0.1667, 0.4158], ["Si", 1.0, 0.5, 0.3748], ["Si", 0.1667, 0.8333, 0.3748], ["Si", 0.0, 0.0, 0.3748], ["Si", 0.1667, 0.3333, 0.3748], ["Si", 0.3333, 0.6667, 0.3748], ["Si", 0.3333, 0.1667, 0.3748], ["Si", 0.5, 0.5, 0.3748], ["Si", 0.6667, 0.8333, 0.3748], ["Si", 0.5, 1.0, 0.3748], ["Si", 0.6667, 0.3333, 0.3748], ["Si", 0.8333, 0.6667, 0.3748], ["Si", 0.8333, 0.1667, 0.3748], ["C", 0.1667, 0.6667, 0.3612], ["C", 0.3333, 0.0, 0.3612], ["C", 0.1667, 0.1667, 0.3612], ["C", 0.3333, 0.5, 0.3612], ["C", 0.5, 0.8333, 0.3612], ["C", 0.5, 0.3333, 0.3612], ["C", 0.6667, 0.6667, 0.3612], ["C", 0.8333, 0.0, 0.3612], ["C", 0.6667, 0.1667, 0.3612], ["C", 0.8333, 0.5, 0.3612], ["C", 0.0, 0.8333, 0.3612], ["C", 0.0, 0.3333, 0.3612], ["H", 0.1667, 0.6667, 0.3381], ["H", 0.3333, 0.0, 0.3381], ["H", 0.1667, 0.1667, 0.3381], ["H", 0.3333, 0.5, 0.3381], ["H", 0.5, 0.8333, 0.3381], ["H", 0.5, 0.3333, 0.3381], ["H", 0.6667, 0.6667, 0.3381], ["H", 0.8333, 0.0, 0.3381], ["H", 0.6667, 0.1667, 0.3381], ["H", 0.8333, 0.5, 0.3381], ["H", 0.0, 0.8333, 0.3381], ["H", 0.0, 0.3333, 0.3381], ["Si", 0.9979, 0.5036, 0.9999], ["Si", 0.1634, 0.8336, 0.0016], ["Si", 0.0048, 0.006, 0.0007], ["Si", 0.1671, 0.3403, 0.0006], ["Si", 0.3329, 0.6716, 0.9997], ["Si", 0.334, 0.1704, 0.9998], ["Si", 0.5007, 0.5045, 0.9994], ["Si", 0.6732, 0.8369, 0.9994], ["Si", 0.5001, 0.0017, 0.9997], ["Si", 0.659, 0.3288, 0.9989], ["Si", 0.8312, 0.6686, 0.9988], ["Si", 0.8336, 0.1681, 0.9994], ["C", 0.1663, 0.6687, 0.0143], ["C", 0.3326, 0.001, 0.0136], ["C", 0.1687, 0.1719, 0.0136], ["C", 0.3355, 0.5065, 0.0135], ["C", 0.5033, 0.8355, 0.012], ["C", 0.498, 0.3366, 0.0136], ["C", 0.6686, 0.6701, 0.0133], ["C", 0.8355, 0.0023, 0.0137], ["C", 0.6661, 0.1662, 0.0133], ["C", 0.8294, 0.5007, 0.0119], ["C", 0.9978, 0.8343, 0.0134], ["C", 0.9973, 0.3362, 0.0136], ["Si", 0.1667, 0.6667, 0.0548], ["Si", 0.3335, 0.0004, 0.0545], ["Si", 0.1673, 0.1678, 0.0544], ["Si", 0.3339, 0.5013, 0.0543], ["Si", 0.5008, 0.8336, 0.054], ["Si", 0.4995, 0.3339, 0.0542], ["Si", 0.6673, 0.6673, 0.0543], ["Si", 0.8335, 0.0003, 0.0545], ["Si", 0.6666, 0.1666, 0.0541], ["Si", 0.8323, 0.4999, 0.0538], ["Si", 0.9992, 0.8331, 0.0545], ["Si", 0.9991, 0.3337, 0.0543], ["C", 0.1667, 0.5, 0.0679], ["C", 0.3333, 0.8333, 0.0679], ["C", 0.1667, 1.0, 0.0679], ["C", 0.3333, 0.3333, 0.0679], ["C", 0.5, 0.6667, 0.0679], ["C", 0.5, 0.1667, 0.0679], ["C", 0.6667, 0.5, 0.0679], ["C", 0.8333, 0.8333, 0.0679], ["C", 0.6667, 1.0, 0.0679], ["C", 0.8333, 0.3333, 0.0679], ["C", 0.0, 0.6667, 0.0679], ["C", 0.0, 0.1667, 0.0679], ["Si", 0.1667, 0.5, 0.1089], ["Si", 0.3333, 0.8333, 0.1089], ["Si", 0.1667, 1.0, 0.1089], ["Si", 0.3333, 0.3333, 0.1089], ["Si", 0.5, 0.6667, 0.1089], ["Si", 0.5, 0.1667, 0.1089], ["Si", 0.6667, 0.5, 0.1089], ["Si", 0.8333, 0.8333, 0.1089], ["Si", 0.6667, 1.0, 0.1089], ["Si", 0.8333, 0.3333, 0.1089], ["Si", 0.0, 0.6667, 0.1089], ["Si", 0.0, 0.1667, 0.1089], ["C", 0.1667, 0.6667, 0.1225], ["C", 0.3333, 0.0, 0.1225], ["C", 0.1667, 0.1667, 0.1225], ["C", 0.3333, 0.5, 0.1225], ["C", 0.5, 0.8333, 0.1225], ["C", 0.5, 0.3333, 0.1225], ["C", 0.6667, 0.6667, 0.1225], ["C", 0.8333, 0.0, 0.1225], ["C", 0.6667, 0.1667, 0.1225], ["C", 0.8333, 0.5, 0.1225], ["C", 0.0, 0.8333, 0.1225], ["C", 0.0, 0.3333, 0.1225], ["Si", 0.1667, 0.6667, 0.1634], ["Si", 0.3333, 0.0, 0.1634], ["Si", 0.1667, 0.1667, 0.1634], ["Si", 0.3333, 0.5, 0.1634], ["Si", 0.5, 0.8333, 0.1634], ["Si", 0.5, 0.3333, 0.1634], ["Si", 0.6667, 0.6667, 0.1634], ["Si", 0.8333, 0.0, 0.1634], ["Si", 0.6667, 0.1667, 0.1634], ["Si", 0.8333, 0.5, 0.1634], ["Si", 0.0, 0.8333, 0.1634], ["Si", 0.0, 0.3333, 0.1634], ["C", 1.0, 0.5, 0.1769], ["C", 0.1667, 0.8333, 0.1769], ["C", 0.0, 0.0, 0.1769], ["C", 0.1667, 0.3333, 0.1769], ["C", 0.3333, 0.6667, 0.1769], ["C", 0.3333, 0.1667, 0.1769], ["C", 0.5, 0.5, 0.1769], ["C", 0.6667, 0.8333, 0.1769], ["C", 0.5, 1.0, 0.1769], ["C", 0.6667, 0.3333, 0.1769], ["C", 0.8333, 0.6667, 0.1769], ["C", 0.8333, 0.1667, 0.1769], ["Si", 1.0, 0.5, 0.2178], ["Si", 0.1667, 0.8333, 0.2178], ["Si", 0.0, 0.0, 0.2178], ["Si", 0.1667, 0.3333, 0.2178], ["Si", 0.3333, 0.6667, 0.2178], ["Si", 0.3333, 0.1667, 0.2178], ["Si", 0.5, 0.5, 0.2178], ["Si", 0.6667, 0.8333, 0.2178], ["Si", 0.5, 1.0, 0.2178], ["Si", 0.6667, 0.3333, 0.2178], ["Si", 0.8333, 0.6667, 0.2178], ["Si", 0.8333, 0.1667, 0.2178], ["C", 0.1667, 0.6667, 0.2314], ["C", 0.3333, 0.0, 0.2314], ["C", 0.1667, 0.1667, 0.2314], ["C", 0.3333, 0.5, 0.2314], ["C", 0.5, 0.8333, 0.2314], ["C", 0.5, 0.3333, 0.2314], ["C", 0.6667, 0.6667, 0.2314], ["C", 0.8333, 0.0, 0.2314], ["C", 0.6667, 0.1667, 0.2314], ["C", 0.8333, 0.5, 0.2314], ["C", 0.0, 0.8333, 0.2314], ["C", 0.0, 0.3333, 0.2314], ["H", 0.1667, 0.6667, 0.2546], ["H", 0.3333, 0.0, 0.2546], ["H", 0.1667, 0.1667, 0.2546], ["H", 0.3333, 0.5, 0.2546], ["H", 0.5, 0.8333, 0.2546], ["H", 0.5, 0.3333, 0.2546], ["H", 0.6667, 0.6667, 0.2546], ["H", 0.8333, 0.0, 0.2546], ["H", 0.6667, 0.1667, 0.2546], ["H", 0.8333, 0.5, 0.2546], ["H", 0.0, 0.8333, 0.2546], ["H", 0.0, 0.3333, 0.2546], ["O", 0.3303, 0.0148, 0.6993], ["O", 0.6626, 0.0652, 0.8115], ["O", 0.2249, 0.3726, 0.8224], ["O", 0.908, 0.0495, 0.9117], ["O", 0.3371, 0.5861, 0.8692], ["B", 0.9319, 0.783, 0.742], ["B", 0.9947, 0.4355, 0.7673], ["Al", 0.0884, 0.968, 0.8309], ["O", 0.2375, 0.77, 0.684], ["O", 0.4309, 0.3043, 0.6798], ["O", 0.8495, 0.3847, 0.7092], ["O", 0.6096, 0.244, 0.9114], ["Al", 0.6031, 0.9957, 0.8477], ["Al", 0.6534, 0.6618, 0.9439], ["O", 0.8554, 0.0152, 0.7724], ["B", 0.1756, 0.7199, 0.8899], ["O", 0.5292, 0.5584, 0.8416], ["Al", 0.5938, 0.534, 0.8068], ["O", 0.0643, 0.5825, 0.8783], ["O", 0.1419, 0.5245, 0.6691], ["O", 0.6502, 0.1353, 0.8707], ["O", 0.9902, 0.922, 0.7337], ["O", 0.6437, 0.3222, 0.6302], ["B", 0.8422, 0.748, 0.8405], ["O", 0.6991, 0.5313, 0.6787], ["O", 0.3815, 0.6491, 0.804], ["O", 0.3147, 0.6817, 0.9633], ["O", 0.3332, 0.1601, 0.9646], ["O", 0.7008, 0.8406, 0.9623], ["O", 0.8557, 0.7681, 0.8689], ["Al", 0.8612, 0.5875, 0.7896], ["Al", 0.9926, 0.714, 0.9391], ["Al", 0.1704, 0.0855, 0.6503], ["Al", 0.8316, 0.2375, 0.7269], ["O", 0.8692, 0.2856, 0.7664], ["Al", 0.532, 0.7766, 0.654], ["O", 0.6019, 0.1615, 0.6803], ["O", 0.8303, 0.6777, 0.9618], ["Al", 0.5287, 0.2981, 0.7694], ["O", 0.159, 0.2318, 0.7587], ["O", 0.3365, 0.0105, 0.9254], ["B", 0.2406, 0.9013, 0.6837], ["O", 0.8339, 0.1483, 0.9643], ["Al", 0.9583, 0.9311, 0.8906], ["B", 0.9118, 0.505, 0.893], ["O", 0.1424, 0.9135, 0.6642], ["Al", 0.9546, 0.7749, 0.6578], ["O", 0.977, 0.201, 0.7214], ["Al", 0.8085, 0.8483, 0.788], ["O", 0.4141, 0.927, 0.8313], ["O", 0.0665, 0.0479, 0.8624], ["B", 0.6149, 0.0398, 0.6937], ["Al", 0.2488, 0.2812, 0.7922], ["O", 0.1546, 0.3754, 0.6296], ["Al", 0.153, 0.3519, 0.7312], ["O", 0.4616, 0.1266, 0.7832], ["Al", 0.1937, 0.0487, 0.9361], ["B", 0.4986, 0.7428, 0.789], ["O", 0.6136, 0.6714, 0.9084], ["Al", 0.4755, 0.1905, 0.7024], ["O", 0.1216, 0.4208, 0.9167], ["O", 0.0142, 0.9958, 0.6287], ["O", 0.3225, 0.1647, 0.6278], ["O", 0.4828, 0.9907, 0.9639], ["Al", 0.1578, 0.4778, 0.8809], ["O", 0.8949, 0.5794, 0.9137], ["O", 0.3716, 0.6947, 0.6302], ["Al", 0.6443, 0.1561, 0.6435], ["Al", 0.076, 0.2329, 0.9078], ["O", 0.4353, 0.3842, 0.7882], ["Al", 0.83, 0.1476, 0.7939], ["O", 0.6114, 0.847, 0.859], ["O", 0.7916, 0.6219, 0.8242], ["O", 0.2675, 0.8268, 0.8726], ["O", 0.5743, 0.9275, 0.6761], ["O", 0.6759, 0.0719, 0.72], ["Al", 0.5509, 0.6795, 0.8742], ["O", 0.622, 0.7134, 0.7894], ["O", 0.0099, 0.0132, 0.965], ["B", 0.2794, 0.869, 0.8438], ["O", 0.0842, 0.2975, 0.872], ["Al", 0.0852, 0.2079, 0.8402], ["O", 0.1609, 0.1223, 0.8116], ["O", 0.5172, 0.5284, 0.9646], ["O", 0.5374, 0.289, 0.7328], ["O", 0.8291, 0.7881, 0.6791], ["O", 0.1919, 0.7195, 0.9192], ["B", 0.6958, 0.6698, 0.6784], ["Al", 0.8562, 0.0128, 0.9486], ["B", 0.1053, 0.4617, 0.6422], ["O", 0.1634, 0.8593, 0.8299], ["O", 0.0156, 0.4967, 0.6268], ["O", 0.5665, 0.6578, 0.6749], ["O", 0.014, 0.5249, 0.9644], ["Al", 0.3166, 0.8564, 0.9446], ["O", 0.5082, 0.8582, 0.7757], ["Al", 0.5007, 0.165, 0.9415], ["O", 0.17, 0.3659, 0.9665], ["B", 0.6882, 0.2471, 0.8888], ["O", 0.8665, 0.6818, 0.6267], ["O", 0.895, 0.7565, 0.7725], ["B", 0.2985, 0.3037, 0.6889], ["Al", 0.5629, 0.4122, 0.6532], ["O", 0.2998, 0.3953, 0.709], ["O", 0.896, 0.8712, 0.8221], ["O", 0.8985, 0.6633, 0.7275], ["Al", 0.994, 0.0783, 0.7449], ["O", 0.668, 0.8409, 0.6276], ["O", 0.8067, 0.179, 0.6287], ["Al", 0.1594, 0.5078, 0.9498], ["O", 0.6307, 0.2995, 0.9652], ["O", 0.8264, 0.374, 0.882], ["Al", 0.8461, 0.5359, 0.7002], ["O", 0.1756, 0.1956, 0.6775], ["B", 0.1224, 0.6406, 0.6755], ["Al", 0.3584, 0.541, 0.833], ["O", 0.5091, 0.4905, 0.6274], ["O", 0.4974, 0.014, 0.6262], ["O", 0.1996, 0.1856, 0.9161], ["O", 0.1522, 0.8261, 0.9652], ["O", 0.1105, 0.4657, 0.7507], ["O", 0.0363, 0.8792, 0.9193], ["O", 0.6827, 0.4578, 0.784], ["Al", 0.4905, 0.993, 0.7944], ["O", 0.9884, 0.6335, 0.6738], ["O", 0.9849, 0.5337, 0.7841], ["O", 0.9408, 0.1894, 0.8218]]}, "structure_after_r2scan": {"lattice_angstrom": [[9.228, 5.328, 0.0], [-9.228, 5.328, 0.0], [0.0, 0.0, 46.239]], "sites_fractional": [["Si", 0.0001, 0.4971, 0.5919], ["Si", 0.1668, 0.8336, 0.5849], ["Si", 0.0011, 0.0034, 0.5935], ["Si", 0.1649, 0.3404, 0.5937], ["Si", 0.3466, 0.6732, 0.5953], ["Si", 0.3303, 0.1675, 0.5929], ["Si", 0.5017, 0.4984, 0.593], ["Si", 0.669, 0.8347, 0.5935], ["Si", 0.4998, 0.9991, 0.5917], ["Si", 0.6617, 0.3315, 0.593], ["Si", 0.8369, 0.6678, 0.5931], ["Si", 0.8292, 0.1675, 0.5937], ["C", 0.1708, 0.6671, 0.5803], ["C", 0.3328, 0.0012, 0.5786], ["C", 0.1659, 0.1719, 0.58], ["C", 0.3353, 0.5025, 0.5802], ["C", 0.5029, 0.8355, 0.5786], ["C", 0.4981, 0.3312, 0.5788], ["C", 0.6692, 0.6668, 0.5796], ["C", 0.835, 0.0025, 0.5801], ["C", 0.6649, 0.1683, 0.5786], ["C", 0.8325, 0.4983, 0.5801], ["C", 0.0005, 0.8357, 0.5785], ["C", 0.9975, 0.3317, 0.5786], ["Si", 0.1681, 0.6663, 0.5379], ["Si", 0.3337, 0.0007, 0.5373], ["Si", 0.1663, 0.1687, 0.5388], ["Si", 0.3341, 0.5006, 0.539], ["Si", 0.5008, 0.8332, 0.5384], ["Si", 0.4995, 0.3328, 0.5383], ["Si", 0.6669, 0.6664, 0.5388], ["Si", 0.8337, 0.001, 0.539], ["Si", 0.6668, 0.1671, 0.5382], ["Si", 0.8321, 0.4985, 0.5387], ["Si", 0.9993, 0.8339, 0.5374], ["Si", 0.9989, 0.3319, 0.5383], ["C", 0.1667, 0.5, 0.5247], ["C", 0.3333, 0.8333, 0.5247], ["C", 0.1667, 1.0, 0.5247], ["C", 0.3333, 0.3333, 0.5247], ["C", 0.5, 0.6667, 0.5247], ["C", 0.5, 0.1667, 0.5247], ["C", 0.6667, 0.5, 0.5247], ["C", 0.8333, 0.8333, 0.5247], ["C", 0.6667, 1.0, 0.5247], ["C", 0.8333, 0.3333, 0.5247], ["C", 0.0, 0.6667, 0.5247], ["C", 0.0, 0.1667, 0.5247], ["Si", 0.1667, 0.5, 0.4838], ["Si", 0.3333, 0.8333, 0.4838], ["Si", 0.1667, 1.0, 0.4838], ["Si", 0.3333, 0.3333, 0.4838], ["Si", 0.5, 0.6667, 0.4838], ["Si", 0.5, 0.1667, 0.4838], ["Si", 0.6667, 0.5, 0.4838], ["Si", 0.8333, 0.8333, 0.4838], ["Si", 0.6667, 1.0, 0.4838], ["Si", 0.8333, 0.3333, 0.4838], ["Si", 0.0, 0.6667, 0.4838], ["Si", 0.0, 0.1667, 0.4838], ["C", 0.1667, 0.6667, 0.4701], ["C", 0.3333, 0.0, 0.4701], ["C", 0.1667, 0.1667, 0.4701], ["C", 0.3333, 0.5, 0.4701], ["C", 0.5, 0.8333, 0.4701], ["C", 0.5, 0.3333, 0.4701], ["C", 0.6667, 0.6667, 0.4701], ["C", 0.8333, 0.0, 0.4701], ["C", 0.6667, 0.1667, 0.4701], ["C", 0.8333, 0.5, 0.4701], ["C", 0.0, 0.8333, 0.4701], ["C", 0.0, 0.3333, 0.4701], ["Si", 0.1667, 0.6667, 0.4293], ["Si", 0.3333, 0.0, 0.4293], ["Si", 0.1667, 0.1667, 0.4293], ["Si", 0.3333, 0.5, 0.4293], ["Si", 0.5, 0.8333, 0.4293], ["Si", 0.5, 0.3333, 0.4293], ["Si", 0.6667, 0.6667, 0.4293], ["Si", 0.8333, 0.0, 0.4293], ["Si", 0.6667, 0.1667, 0.4293], ["Si", 0.8333, 0.5, 0.4293], ["Si", 0.0, 0.8333, 0.4293], ["Si", 0.0, 0.3333, 0.4293], ["C", 1.0, 0.5, 0.4158], ["C", 0.1667, 0.8333, 0.4158], ["C", 0.0, 0.0, 0.4158], ["C", 0.1667, 0.3333, 0.4158], ["C", 0.3333, 0.6667, 0.4158], ["C", 0.3333, 0.1667, 0.4158], ["C", 0.5, 0.5, 0.4158], ["C", 0.6667, 0.8333, 0.4158], ["C", 0.5, 1.0, 0.4158], ["C", 0.6667, 0.3333, 0.4158], ["C", 0.8333, 0.6667, 0.4158], ["C", 0.8333, 0.1667, 0.4158], ["Si", 1.0, 0.5, 0.3748], ["Si", 0.1667, 0.8333, 0.3748], ["Si", 0.0, 0.0, 0.3748], ["Si", 0.1667, 0.3333, 0.3748], ["Si", 0.3333, 0.6667, 0.3748], ["Si", 0.3333, 0.1667, 0.3748], ["Si", 0.5, 0.5, 0.3748], ["Si", 0.6667, 0.8333, 0.3748], ["Si", 0.5, 1.0, 0.3748], ["Si", 0.6667, 0.3333, 0.3748], ["Si", 0.8333, 0.6667, 0.3748], ["Si", 0.8333, 0.1667, 0.3748], ["C", 0.1667, 0.6667, 0.3612], ["C", 0.3333, 0.0, 0.3612], ["C", 0.1667, 0.1667, 0.3612], ["C", 0.3333, 0.5, 0.3612], ["C", 0.5, 0.8333, 0.3612], ["C", 0.5, 0.3333, 0.3612], ["C", 0.6667, 0.6667, 0.3612], ["C", 0.8333, 0.0, 0.3612], ["C", 0.6667, 0.1667, 0.3612], ["C", 0.8333, 0.5, 0.3612], ["C", 0.0, 0.8333, 0.3612], ["C", 0.0, 0.3333, 0.3612], ["H", 0.1667, 0.6667, 0.3381], ["H", 0.3333, 0.0, 0.3381], ["H", 0.1667, 0.1667, 0.3381], ["H", 0.3333, 0.5, 0.3381], ["H", 0.5, 0.8333, 0.3381], ["H", 0.5, 0.3333, 0.3381], ["H", 0.6667, 0.6667, 0.3381], ["H", 0.8333, 0.0, 0.3381], ["H", 0.6667, 0.1667, 0.3381], ["H", 0.8333, 0.5, 0.3381], ["H", 0.0, 0.8333, 0.3381], ["H", 0.0, 0.3333, 0.3381], ["Si", 0.9978, 0.5013, 0.9999], ["Si", 0.1639, 0.8304, 0.0018], ["Si", 0.0035, 0.0013, 0.0008], ["Si", 0.167, 0.3387, 0.0004], ["Si", 0.3326, 0.6669, 0.0005], ["Si", 0.3331, 0.1653, 0.9996], ["Si", 0.499, 0.4995, 1.0], ["Si", 0.6707, 0.8316, 0.0], ["Si", 0.4997, 0.9977, 0.0002], ["Si", 0.6576, 0.3242, 0.9986], ["Si", 0.8295, 0.6638, 0.9997], ["Si", 0.8328, 0.1635, 0.9991], ["C", 0.1657, 0.6655, 0.0145], ["C", 0.3324, 0.9976, 0.0139], ["C", 0.168, 0.1691, 0.0131], ["C", 0.335, 0.5026, 0.014], ["C", 0.5024, 0.832, 0.0125], ["C", 0.4971, 0.3322, 0.0135], ["C", 0.6671, 0.666, 0.0138], ["C", 0.8344, 0.9983, 0.0137], ["C", 0.6664, 0.1632, 0.0132], ["C", 0.8286, 0.4965, 0.012], ["C", 0.9976, 0.8308, 0.0135], ["C", 0.9962, 0.3331, 0.0132], ["Si", 0.1665, 0.6661, 0.0548], ["Si", 0.3334, 0.9998, 0.0545], ["Si", 0.1673, 0.1676, 0.0542], ["Si", 0.3338, 0.5005, 0.0545], ["Si", 0.5007, 0.8329, 0.0542], ["Si", 0.4991, 0.333, 0.0541], ["Si", 0.667, 0.6666, 0.0545], ["Si", 0.8333, 0.9996, 0.0545], ["Si", 0.6667, 0.166, 0.0541], ["Si", 0.832, 0.4988, 0.0538], ["Si", 0.9992, 0.8326, 0.0546], ["Si", 0.9987, 0.3332, 0.0541], ["C", 0.1667, 0.5, 0.0679], ["C", 0.3333, 0.8333, 0.0679], ["C", 0.1667, 1.0, 0.0679], ["C", 0.3333, 0.3333, 0.0679], ["C", 0.5, 0.6667, 0.0679], ["C", 0.5, 0.1667, 0.0679], ["C", 0.6667, 0.5, 0.0679], ["C", 0.8333, 0.8333, 0.0679], ["C", 0.6667, 1.0, 0.0679], ["C", 0.8333, 0.3333, 0.0679], ["C", 0.0, 0.6667, 0.0679], ["C", 0.0, 0.1667, 0.0679], ["Si", 0.1667, 0.5, 0.1089], ["Si", 0.3333, 0.8333, 0.1089], ["Si", 0.1667, 1.0, 0.1089], ["Si", 0.3333, 0.3333, 0.1089], ["Si", 0.5, 0.6667, 0.1089], ["Si", 0.5, 0.1667, 0.1089], ["Si", 0.6667, 0.5, 0.1089], ["Si", 0.8333, 0.8333, 0.1089], ["Si", 0.6667, 1.0, 0.1089], ["Si", 0.8333, 0.3333, 0.1089], ["Si", 0.0, 0.6667, 0.1089], ["Si", 0.0, 0.1667, 0.1089], ["C", 0.1667, 0.6667, 0.1225], ["C", 0.3333, 0.0, 0.1225], ["C", 0.1667, 0.1667, 0.1225], ["C", 0.3333, 0.5, 0.1225], ["C", 0.5, 0.8333, 0.1225], ["C", 0.5, 0.3333, 0.1225], ["C", 0.6667, 0.6667, 0.1225], ["C", 0.8333, 0.0, 0.1225], ["C", 0.6667, 0.1667, 0.1225], ["C", 0.8333, 0.5, 0.1225], ["C", 0.0, 0.8333, 0.1225], ["C", 0.0, 0.3333, 0.1225], ["Si", 0.1667, 0.6667, 0.1634], ["Si", 0.3333, 0.0, 0.1634], ["Si", 0.1667, 0.1667, 0.1634], ["Si", 0.3333, 0.5, 0.1634], ["Si", 0.5, 0.8333, 0.1634], ["Si", 0.5, 0.3333, 0.1634], ["Si", 0.6667, 0.6667, 0.1634], ["Si", 0.8333, 0.0, 0.1634], ["Si", 0.6667, 0.1667, 0.1634], ["Si", 0.8333, 0.5, 0.1634], ["Si", 0.0, 0.8333, 0.1634], ["Si", 0.0, 0.3333, 0.1634], ["C", 1.0, 0.5, 0.1769], ["C", 0.1667, 0.8333, 0.1769], ["C", 0.0, 0.0, 0.1769], ["C", 0.1667, 0.3333, 0.1769], ["C", 0.3333, 0.6667, 0.1769], ["C", 0.3333, 0.1667, 0.1769], ["C", 0.5, 0.5, 0.1769], ["C", 0.6667, 0.8333, 0.1769], ["C", 0.5, 1.0, 0.1769], ["C", 0.6667, 0.3333, 0.1769], ["C", 0.8333, 0.6667, 0.1769], ["C", 0.8333, 0.1667, 0.1769], ["Si", 1.0, 0.5, 0.2178], ["Si", 0.1667, 0.8333, 0.2178], ["Si", 0.0, 0.0, 0.2178], ["Si", 0.1667, 0.3333, 0.2178], ["Si", 0.3333, 0.6667, 0.2178], ["Si", 0.3333, 0.1667, 0.2178], ["Si", 0.5, 0.5, 0.2178], ["Si", 0.6667, 0.8333, 0.2178], ["Si", 0.5, 1.0, 0.2178], ["Si", 0.6667, 0.3333, 0.2178], ["Si", 0.8333, 0.6667, 0.2178], ["Si", 0.8333, 0.1667, 0.2178], ["C", 0.1667, 0.6667, 0.2314], ["C", 0.3333, 0.0, 0.2314], ["C", 0.1667, 0.1667, 0.2314], ["C", 0.3333, 0.5, 0.2314], ["C", 0.5, 0.8333, 0.2314], ["C", 0.5, 0.3333, 0.2314], ["C", 0.6667, 0.6667, 0.2314], ["C", 0.8333, 0.0, 0.2314], ["C", 0.6667, 0.1667, 0.2314], ["C", 0.8333, 0.5, 0.2314], ["C", 0.0, 0.8333, 0.2314], ["C", 0.0, 0.3333, 0.2314], ["H", 0.1667, 0.6667, 0.2546], ["H", 0.3333, 0.0, 0.2546], ["H", 0.1667, 0.1667, 0.2546], ["H", 0.3333, 0.5, 0.2546], ["H", 0.5, 0.8333, 0.2546], ["H", 0.5, 0.3333, 0.2546], ["H", 0.6667, 0.6667, 0.2546], ["H", 0.8333, 0.0, 0.2546], ["H", 0.6667, 0.1667, 0.2546], ["H", 0.8333, 0.5, 0.2546], ["H", 0.0, 0.8333, 0.2546], ["H", 0.0, 0.3333, 0.2546], ["O", 0.3277, 0.9999, 0.6981], ["O", 0.663, 0.0367, 0.8128], ["O", 0.2257, 0.3353, 0.824], ["O", 0.9008, 0.0238, 0.9121], ["O", 0.3332, 0.5553, 0.8697], ["B", 0.929, 0.7499, 0.7438], ["B", 0.9918, 0.402, 0.7694], ["Al", 0.085, 0.9336, 0.8326], ["O", 0.233, 0.7534, 0.6839], ["O", 0.4318, 0.2898, 0.6801], ["O", 0.8516, 0.3601, 0.7103], ["O", 0.6082, 0.2221, 0.9117], ["Al", 0.6044, 0.9686, 0.849], ["Al", 0.6511, 0.6511, 0.9451], ["O", 0.8522, 0.9814, 0.7735], ["B", 0.1788, 0.6932, 0.8911], ["O", 0.5275, 0.5271, 0.843], ["Al", 0.5919, 0.4992, 0.8084], ["O", 0.0652, 0.5596, 0.8792], ["O", 0.1396, 0.5069, 0.6696], ["O", 0.6552, 0.106, 0.8728], ["O", 0.9899, 0.8894, 0.7355], ["O", 0.6422, 0.3165, 0.6303], ["B", 0.8388, 0.7148, 0.8422], ["O", 0.6982, 0.513, 0.6794], ["O", 0.378, 0.6087, 0.8043], ["O", 0.3176, 0.6772, 0.9642], ["O", 0.3309, 0.1454, 0.9644], ["O", 0.696, 0.8301, 0.9629], ["O", 0.8527, 0.7377, 0.8705], ["Al", 0.8597, 0.5544, 0.7918], ["Al", 0.9831, 0.6853, 0.9416], ["Al", 0.1674, 0.0711, 0.6498], ["Al", 0.832, 0.2105, 0.7275], ["O", 0.8651, 0.2533, 0.7674], ["Al", 0.5295, 0.7594, 0.6536], ["O", 0.6032, 0.1431, 0.6802], ["O", 0.8248, 0.6651, 0.9626], ["Al", 0.5299, 0.2677, 0.7699], ["O", 0.1583, 0.1973, 0.76], ["O", 0.3345, 0.9919, 0.9253], ["B", 0.238, 0.8854, 0.6827], ["O", 0.8335, 0.1395, 0.9642], ["Al", 0.9528, 0.9025, 0.8922], ["B", 0.9114, 0.4804, 0.8941], ["O", 0.1387, 0.8953, 0.6629], ["Al", 0.9515, 0.7521, 0.6592], ["O", 0.9758, 0.1707, 0.7233], ["Al", 0.8065, 0.8153, 0.7894], ["O", 0.4149, 0.9014, 0.8326], ["O", 0.0621, 0.016, 0.8636], ["B", 0.612, 0.0179, 0.6935], ["Al", 0.248, 0.2441, 0.7936], ["O", 0.1533, 0.3644, 0.6293], ["Al", 0.152, 0.3205, 0.7334], ["O", 0.4655, 0.0953, 0.7829], ["Al", 0.1887, 0.0232, 0.9371], ["B", 0.4971, 0.7068, 0.7904], ["O", 0.613, 0.6547, 0.9094], ["Al", 0.4763, 0.1728, 0.7018], ["O", 0.1125, 0.3969, 0.9171], ["O", 0.0135, 0.9969, 0.6282], ["O", 0.3205, 0.1564, 0.6277], ["O", 0.4835, 0.9839, 0.9644], ["Al", 0.1526, 0.4485, 0.881], ["O", 0.8964, 0.5557, 0.9147], ["O", 0.3701, 0.6838, 0.6301], ["Al", 0.6459, 0.1521, 0.6429], ["Al", 0.0695, 0.2084, 0.9089], ["O", 0.4345, 0.3481, 0.7898], ["Al", 0.8286, 0.1154, 0.7948], ["O", 0.6082, 0.8161, 0.8589], ["O", 0.7896, 0.5877, 0.8262], ["O", 0.2735, 0.7999, 0.8742], ["O", 0.562, 0.9013, 0.6771], ["O", 0.6748, 0.0488, 0.7197], ["Al", 0.5471, 0.6506, 0.8749], ["O", 0.6208, 0.6789, 0.7911], ["O", 0.0052, 0.0013, 0.9651], ["B", 0.281, 0.8411, 0.8454], ["O", 0.0796, 0.2679, 0.8728], ["Al", 0.0834, 0.1747, 0.8416], ["O", 0.1603, 0.0852, 0.8127], ["O", 0.5132, 0.5196, 0.9653], ["O", 0.5362, 0.2644, 0.7331], ["O", 0.8291, 0.7701, 0.6807], ["O", 0.2013, 0.6912, 0.9203], ["B", 0.6958, 0.6526, 0.6791], ["Al", 0.8508, 0.9994, 0.9491], ["B", 0.1059, 0.4513, 0.6419], ["O", 0.1611, 0.8258, 0.8322], ["O", 0.0226, 0.4953, 0.6268], ["O", 0.5669, 0.6408, 0.6748], ["O", 0.015, 0.5295, 0.964], ["Al", 0.3183, 0.8423, 0.9454], ["O", 0.5078, 0.8245, 0.7777], ["Al", 0.4978, 0.1502, 0.9421], ["O", 0.1711, 0.3708, 0.9667], ["B", 0.6893, 0.2211, 0.8899], ["O", 0.8662, 0.6753, 0.6272], ["O", 0.8936, 0.7229, 0.7743], ["B", 0.2979, 0.2836, 0.6899], ["Al", 0.5587, 0.4027, 0.6532], ["O", 0.299, 0.3716, 0.7108], ["O", 0.893, 0.8373, 0.8235], ["O", 0.8916, 0.6303, 0.729], ["Al", 0.9919, 0.0455, 0.7462], ["O", 0.6669, 0.8333, 0.6278], ["O", 0.808, 0.1761, 0.6285], ["Al", 0.1602, 0.5083, 0.9479], ["O", 0.627, 0.2919, 0.965], ["O", 0.8276, 0.349, 0.8829], ["Al", 0.8406, 0.5072, 0.7011], ["O", 0.1757, 0.1757, 0.6785], ["B", 0.1196, 0.6222, 0.6761], ["Al", 0.3557, 0.5056, 0.834], ["O", 0.5073, 0.4832, 0.6274], ["O", 0.4984, 0.0095, 0.6263], ["O", 0.191, 0.1588, 0.9171], ["O", 0.1542, 0.8211, 0.9653], ["O", 0.1086, 0.4322, 0.7532], ["O", 0.0313, 0.8512, 0.9205], ["O", 0.6823, 0.425, 0.7855], ["Al", 0.4912, 0.9616, 0.7955], ["O", 0.9837, 0.6117, 0.6752], ["O", 0.9818, 0.4985, 0.7867], ["O", 0.9429, 0.1576, 0.822]]}, "definitions": "The barrier for holes is the channel's valence edge less the insulator's, and that for electrons is the insulator's conduction edge less the channel's. By our own rule, the glass's valence edge passes over one filled level for every 20 anions, which in oxides usually puts it 0.2 to 0.7 eV under the highest, and with nitrogen can put it further. Its conduction edge passes over up to as many empty levels that are spread over fewer than ten atoms.", "run_times": ["r²SCAN and HSE06 on the channel's crystal (8 atoms): 8 s on 16 vCPUs (Intel Xeon).", "melt, quench and vibrations of the glass with PET-MAD, 6 runs (125 atoms): 1,975 to 2,068 s each on 4 vCPUs (AMD EPYC).", "r²SCAN relaxation of the glass in the DFT code, 6 runs (125 atoms): 173 to 475 s each on 16 vCPUs (AMD EPYC, Intel Xeon).", "levels of the glass in the DFT code, once with HSE06 and twice with dielectric-dependent PBE0, 6 runs (125 atoms): 209 to 806 s each on 16 vCPUs (AMD EPYC).", "melt and quench of the insulator on the channel with PET-MAD, 10 runs (295 atoms): 1,276 to 2,030 s each on 16 vCPUs (AMD EPYC).", "r²SCAN relaxation of the stack in the DFT code, 10 runs (391 atoms): 127 to 866 s each on 16 vCPUs (AMD EPYC, Intel Xeon)."]}